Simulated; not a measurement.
{"formula": "Sb2Te2S", "space_group": "R-3m", "property": "point defect", "of": {"defect": "F on Te's site"}, "method": {"name": "r²SCAN+rVV10 supercell at one k-point, searched from several starting structures in PBEsol, corrected for its size, and set against HSE06's band edges", "program": "VASP 6.6.1, with our DFT code for the band edges and the permittivity, and pydefect 0.10.1 for the correction", "known_error": "Twenty donors' levels were 0.15 eV from measured ones on average, but the seven deeper than 0.1 eV were 0.4 off and the worst 1.4; formation energies were 0.5 eV off for Schottky and Frenkel pairs, nearly all in halides, and a like calculation of neutral oxygen vacancies was 0.8 eV off."}, "notes": ["Charges from +1 to −1 were calculated, in a supercell of 50 atoms whose images lie 11.0 Å apart. There, at one mean-value k-point, away from Γ, VASP relaxed nine defect structures with PBEsol, and then, with r²SCAN+rVV10, the best at each charge that the defect held. A relaxation stops, often at its first step in the second functional, once it is predicted to gain under 4 meV more in the first or 8 meV in the second, and that gain is counted. One that runs out of steps may have up to 50 meV left. The size correction (after Kumagai and Oba) uses a static permittivity of 17 to 156 by axis, from our DFT code's perturbation theory with r²SCAN. That functional gives this crystal a direct gap of only 0.30 eV, so the permittivity is a rough one, from a coarse k-mesh that avoids the points of high symmetry.", "F₂ is taken as no richer than at 1000 K and 1 bar, and all else is at 0 K.", "Only the nearest neighbours are listed, so longer bonds may be left out.", "The remaining notes are on the crystal's structure and ground state.", "Without spin–orbit coupling, a narrow gap in r²SCAN+rVV10 of a compound of Sb, Te, Hg or Tl can be too wide as well as too narrow.", "With spin–orbit coupling a gap in r²SCAN+rVV10 is usually too narrow, so it needn't be nearer the real one than the gap without."], "structure": {"cell": {"a": 4.156, "c": 30.055}, "sites": [["Sb", "6c", 0, 0, 0.3887], ["Te", "6c", 0, 0, 0.2199], ["S", "3a", 0, 0, 0]], "relaxed_in": "r²SCAN+rVV10", "starting_structure": "a calculated one from the Alexandria database"}, "values": {"host_band_gap_eV": 0.46, "stable_charges": [1, 0], "transition_levels": [{"charges": "+1/0", "above_valence_band_eV": 0.46, "below_conduction_band_eV": 0.0, "kind": "shallow donor"}], "formation_energy_with_fermi_level_at_valence_band_top_eV": {"+1": 0.75, "0": 1.2, "-1": 1.77}, "formation_energy_with_fermi_level_in_mid_gap_eV": 0.97, "growth_for_these_energies": {"favours_the_defect": "most", "chemical_potentials_from_elements_at_0_K_eV": {"F": -3.34, "Te": -0.2}, "in_equilibrium_with": ["solid Sb₂S₃ from the Materials Project", "solid SbF₃ from the Materials Project", "solid Sb₈Te₉"]}}, "ground_state": {"method": "r²SCAN+rVV10", "program": "our DFT code", "energy_above_hull_meV_per_atom": 2, "magnetic_order": "none"}, "notes_on_the_results": {"notes": ["Aligned by the mean electrostatic potential, HSE06's valence-band top lies 0.14 eV below r²SCAN+rVV10's, and its conduction-band bottom 0.07 eV above r²SCAN+rVV10's, whose gap is 0.25 eV with the supercell's settings. Spin–orbit coupling is left out, and may narrow that gap by up to a few tenths of an eV. Unless it is said below, a deep level stays put while those edges move, so its depth changes by that edge's shift.", "The level (+1/0) is shallow: no deeper state of its electron was found by a search that began in PBEsol, and a hydrogen-like model with a calculated band mass of 0.14 free-electron masses binds it by under 0.01 eV. No negative state was found to be stable in the gap (though the crossing (+1/−1) lies only 0.05 eV inside the conduction band).", "At a charge of +1, it has 3 Sb at 2.06 to 2.95 Å, where Te had 3 Sb at 2.97 Å, and lies 1.0 Å off the site.", "At a charge of −1 it or the atoms near it can rearrange, but the best such structure that was found misses being stable by 0.11 eV where it comes nearest: it has 3 Sb at 2.01 to 3.04 Å, where Te had 3 Sb at 2.97 Å, and lies 1.1 Å off the site.", "These energies put the crystal 2 meV per atom above its competing phases of other formulas, which is within the functional's error, so it is taken as level with them, which narrows the chemical potentials' range or fixes them."]}, "run_times": {"this_property": ["Our DFT code, r²SCAN single point, 2 runs (5 atoms): 6 s (100 k-points) and 8 s (338 k-points) on 4 vCPUs (AMD EPYC).", "Our DFT code, r²SCAN single point with band energies, 4 runs (5 atoms): from 4 s (121 k-points, bands at 4 k-points) to 7 s (169 k-points, bands at 88 k-points) on 4 vCPUs (AMD EPYC), summing to 23 s.", "Our DFT code, HSE06 single point with band energies (5 atoms, 100 k-points, bands at 4 k-points): 38 s on 16 vCPUs (AMD EPYC).", "Our DFT code, r²SCAN DFPT permittivity and Born charges with their ground state (5 atoms, 64 k-points): 3.6 min on 4 vCPUs (AMD EPYC).", "Our DFT code, r²SCAN DFPT Γ-point phonons with their ground state (5 atoms, 64 k-points): 7.0 min on 4 vCPUs (AMD EPYC).", "pydefect, finite-size charge corrections, 8 runs: 3 to 4 s each on 4 vCPUs (AMD EPYC), summing to 25 s.", "Its runs, timed or not, include those on the perfect crystal, and any on an element, but not those behind its hull of competing phases."]}}